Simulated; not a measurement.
{"formula": "ScSb3Te6", "space_group": "R-3m", "property": "pair of antisites", "of": {"defect": "Sb and Sc on each other's sites", "charge": 0}, "method": {"name": "r²SCAN+rVV10 supercell, relaxed in a fixed cell", "program": "dft", "known_error": "It wasn't checked against measurement; in seven tests a larger cell changed it by up to 0.34 eV, and may change it by more where the two atoms aren't neighbours or leave their sites."}, "notes": ["Two nearby atoms of unlike elements, from among Sb, Sc and Te, were exchanged in a supercell of 60 atoms that repeats every 11.5 Å, and all atoms were relaxed in the fixed cell.", "Only the neutral defect was calculated, though in a crystal with a gap a charged one may cost less.", "An element's sites are numbered in the order in which the structure lists them.", "The values leave out spin–orbit coupling.", "The remaining notes are on the crystal's structure and ground state.", "Without spin–orbit coupling, a narrow gap in r²SCAN+rVV10 of a compound of Sb, Te, Hg or Tl can be too wide as well as too narrow."], "caution": "Some of these results are doubtful; see the notes after them.", "values": {"energy_to_exchange_two_nearby_atoms_eV": -0.18}, "structure": {"cell": {"a": 8.486, "c": 31.159}, "sites": [["Sc", "6c", 0, 0, 0.3897], ["Sb", "18h", 0.166, 0.834, 0.9348], ["Te", "3a", 0, 0, 0], ["Te", "6c", 0, 0, 0.2133], ["Te", "9e", 0.5, 0, 0], ["Te", "18h", 0.1575, 0.8425, 0.5524]], "relaxed_in": "r²SCAN+rVV10", "starting_structure": "an ordered model of a disordered alloy, made by putting other elements into a structure from the Materials Project or the Crystallography Open Database and relaxing it with the learned potential PET-OMat"}, "ground_state": {"method": "r²SCAN+rVV10", "program": "dft", "energy_above_hull_meV_per_atom": 8, "magnetic_order": "none"}, "notes_on_the_results": {"notes": ["The cheapest pair is Sb–Sc (4.52 Å), whose exchange takes −0.18 eV. Since that is below zero, the crystal is lower with some atoms exchanged than in this order.", "The mean distance to the atoms that were nearest to each site goes from 3.07 to 2.95 Å with Sc on Sb's site (6 Te) and from 2.97 to 3.14 Å with Sb on Sc's site (6 Te, which end at 2.91 to 3.38 Å).", "The crystal's gap in r²SCAN+rVV10 is 0.70 eV, and the swap leaves no level deep in it, and no free electrons or holes.", "A learned potential (PET-OMat) gave DFT its first guesses, and found no other low minimum by pushing the atoms around this pair, leaving aside any in which it goes back. Also relaxed: Sb–Sc (4.25 Å), 0.02 eV higher; Sc–Te4 (2.93 Å), 2.63 eV higher; Sc–Te3 (3.01 Å), 3.92 eV higher; Sc–Te3 (6.71 Å), 4.35 eV higher; Sc–Te4 (5.57 Å), 4.52 eV higher. Further pairs were relaxed only with that potential, which puts Sb–Te2 (2.99 Å), Sb–Te4 (2.94 Å), Sb–Te1 (3.18 Å) and 4 more higher, though it can misrank them."]}, "run_times": {"this_property": ["The learned potential PET-OMat, relaxations of a supercell with an antisite pair, 2 runs (60 atoms): 45 s (11 defect positions) and 46 s (2 defect positions) on 16 vCPUs.", "r²SCAN+rVV10 relaxation in a fixed cell, 8 runs (60 atoms, 6 k-points): from 56 s (5 steps) to 3.7 min (21 steps) on 16 vCPUs (AMD EPYC), summing to 16 min.", "r²SCAN+rVV10 single point, 17 runs: from 18 s (20 atoms, 72 k-points) to 2.2 min (60 atoms, 24 k-points) on 16 vCPUs (AMD EPYC), summing to 21 min.", "r²SCAN+rVV10 single point (20 atoms, 18 k-points): 26 s on 4 vCPUs (AMD EPYC).", "Together these used 10 vCPU-hours.", "Its runs, timed or not, include those on the perfect crystal."]}}